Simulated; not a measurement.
{"formula": "AmTl9Po6", "space_group": "I4/m", "property": "relaxed structure and formation energy", "method": {"name": "r²SCAN+rVV10", "program": "dft", "known_error": "On compounds of Pa to Cm in our tests, with or without rVV10, it missed over 50 measured formation enthalpies by 0.07 to 0.08 eV per atom and 147 volumes by 2.2% on average."}, "notes": ["DFT took every step of the relaxation. No distortion of lower symmetry was looked for, except any that an order of spins or orbitals brings, so the crystal may be unstable against one.", "The values with spin–orbit coupling rest on a further run, with no atom moved and the spins started along c. All the others leave it out. With Pa to Cm we haven't tested the coupling's effect on the formation energy against measurement, and it can differ much between functionals and between programs.", "The hull is built from a list of measured and predicted phases of these elements, in the same method. Most of those were relaxed by a learned potential and then loosely by DFT, which in a few left the potential's cell as it was.", "In our tests the cohesive energies of Th to Cm missed by up to 1 eV per atom.", "Without spin–orbit coupling, which lowers free atoms of Tl, Pb, Bi and Po, the cohesive energy is too high.", "The density takes Po's mass number as 209.", "The density takes Am's mass number as 243.", "The states at the Fermi level are averaged over about 0.1 eV.", "A label such as Tl1 counts that element's sites, in the structure's order.", "Our list of phases has no other structure of this formula, so none was compared.", "Nearly all the compounds of Am and Po from which the hull is built are copies of like elements' compounds, so a missing competing phase is likelier than usual.", "A partly filled 5f shell has several states in r²SCAN, and a calculation can end in one that is up to 0.1 eV per atom above the lowest, with another gap and another ranking of the magnetic orders. In our tests, r²SCAN's volumes for metals with moments on americium ran from 4 to 15% too large. In our tests against measurement, r²SCAN bound trivalent americium too weakly, by about 0.8 eV for each Am atom, and tetravalent by 0.4. So it can make americium divalent where it really isn't.", "The moments on americium are the spins alone, without the orbital moment. In trivalent americium, the usual kind, the orbital moment cancels the spin, so americium may really have no moment.", "DFT can miss strong correlation in the 5f bands of americium, so the real states at the Fermi level may be quite different.", "r²SCAN+rVV10 can give a metal moments that are too large, or that the real one lacks, and can choose the wrong order."], "caution": "Some of these results are doubtful; see the notes after them.", "structure": {"cell": {"a": 9.022, "c": 13.328}, "sites": [["Am", "2a", 0, 0, 0], ["Tl", "2b", 0, 0, 0.5], ["Tl", "16i", 0.1414, 0.3479, 0.339], ["Po", "4e", 0, 0, 0.2428], ["Po", "8h", 0.153, 0.3337, 0]], "relaxed_in": "r²SCAN+rVV10", "before_relaxation": {"source": "a guess, made by putting other elements into another crystal's structure, with its cell estimated from like compounds, by learned potentials and a fit to DFT's volumes", "space_group": "I4/m", "cell": {"a": 9.211, "c": 13.783}, "sites": [["Am", "2a", 0, 0, 0], ["Tl", "2b", 0, 0, 0.5], ["Tl", "16i", 0.1401, 0.3447, 0.3417], ["Po", "4e", 0, 0, 0.2359], ["Po", "8h", 0.1501, 0.3225, 0]]}}, "values": {"formation_energy_eV_per_atom": -0.409, "energy_above_hull_meV_per_atom": 0, "cohesive_energy_eV_per_atom": 2.81, "band_gap_eV": 0.0, "states_at_fermi_level_per_eV_per_atom": 0.37, "unenhanced_sommerfeld_coefficient_mJ_per_K2_per_mol_of_atoms": 0.87, "density_g_per_cm3": 10.21, "volume_Å3_per_atom": 33.9, "magnetic_order": "ferromagnetic", "kind_of_order_is_decided_in_this_method": false, "net_moment_μB_per_formula_unit": 6.11, "formation_energy_with_spin_orbit_eV_per_atom": -0.333, "band_gap_with_spin_orbit_eV": 0.0, "states_at_fermi_level_with_spin_orbit_per_eV_per_atom": 0.53, "dimensions_of_bonding": 3, "is_polar": false, "nearest_neighbours_Å": {"Am–Po": 3.24, "Tl–Po": 3.28}, "neighbours": {"Am": "6 Po (2 at 3.24 and 4 at 3.31 Å) [octahedron]", "Tl1": "6 Po (2 at 3.43 and 4 at 3.47 Å) [octahedron]", "Tl2": "5 Po at 3.28 to 3.68 Å and 4 Tl (1 at 3.55, 2 at 3.56 and 1 at 3.75 Å)", "Po1": "1 Am at 3.24 Å and 9 Tl (1 at 3.43, 4 at 3.62 and 4 at 3.68 Å)", "Po2": "7 Tl at 3.28 to 3.51 Å and 1 Am at 3.31 Å"}, "lowest_mixture_of_other_formulas": [{"formula": "Tl5Po3", "space_group": "I4/mcm", "share_of_atoms": 0.5, "formation_energy_eV_per_atom": -0.255, "structure_is_by_analogy": true}, {"formula": "Tl2Po", "space_group": "P31m", "share_of_atoms": 0.375, "formation_energy_eV_per_atom": -0.234, "structure_is_by_analogy": true}, {"formula": "AmPo", "space_group": "Fm-3m", "share_of_atoms": 0.125, "formation_energy_eV_per_atom": -1.392, "structure_is_by_analogy": true}], "energy_above_that_mixture_meV_per_atom": -20}, "notes_on_the_results": {"notes": ["The formation energy is relative to double hcp Am (antiferromagnetic in r²SCAN+rVV10, unlike the real metal), hcp Tl and simple cubic Po.", "The relaxed crystal is itself among the listed phases, one built by analogy with a form of Tl₉SmTe₆.", "Polonium and americium have no stable isotopes, so this crystal is radioactive.", "The magnetic order is undecided, since the lowest states are too close to rank with confidence.", "Spin–orbit coupling's change in the states at the Fermi level is so large that it may come from a sharp peak in the density of states, and is then unreliable."]}, "run_times": {"relaxation_and_ground_state": ["r²SCAN+rVV10 single point (16 atoms, 16 k-points, spin-polarised): 2.8 min on 4 vCPUs (Intel Xeon).", "r²SCAN+rVV10 single point, 4 runs (spin-polarised, light settings): from 46 s (16 atoms, 4×4×4 k-mesh) to 2.4 min (32 atoms, 32 k-points) on 16 vCPUs (Intel Xeon), summing to 6.4 min.", "r²SCAN+rVV10 relaxation, 4 runs (spin-polarised): from 4.5 min (16 atoms, 6×6×6 k-mesh, 2 steps) to 5.6 h (32 atoms, 108 k-points, 5 steps) on 16 vCPUs (Intel Xeon), summing to 6.0 h.", "r²SCAN+rVV10 single point with band energies, 2 runs (16 atoms, 6×6×6 k-mesh, spin-polarised): 58 s (bands at 13 k-points) and 77 s (bands at 80 k-points) on 16 vCPUs (AMD EPYC).", "r²SCAN+rVV10 single point with density of states (16 atoms, 4×4×4 k-mesh, 8×8×8 k-mesh for the density of states, spin-polarised): 58 s on 16 vCPUs (AMD EPYC).", "r²SCAN+rVV10+SOC single point with density of states (16 atoms, 4×4×4 k-mesh, 8×8×8 k-mesh for the density of states): 20 min on 16 vCPUs (Intel Xeon).", "Together these used 104 vCPU-hours."]}}